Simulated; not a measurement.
{"formula": "IrAs2", "space_group": "P2_1/c", "property": "relaxed structure and ground state", "method": {"name": "r²SCAN-L", "program": "VASP 6.6.1", "in_general": "The crystal is relaxed with density functional theory in VASP, a plane-wave PAW code, using r²SCAN-L, a meta-GGA functional that takes the density's Laplacian in place of the orbitals' kinetic energy, with spin. DFT starts from a learned potential's guess (PET-MAD or PET-OMat) where that lies near the starting structure, and from the starting structure too where the guess goes far. A few collinear magnetic orders are tried wherever a moment survives, and the relaxation keeps the starting symmetry unless such an order lowers it. All this is at 0 K, for perfectly ordered crystals, without zero-point energy, spin–orbit coupling, a Hubbard U or long-range dispersion forces. VASP gives the energies, forces and stresses, and our own optimiser moves the atoms and the cell, with the stress corrected for the finite cutoff. With moments it converges badly in VASP at these settings. In our tests on 16 small magnets a tenth of its runs failed, and only four crystals had a result after four or more hours on 16 CPUs. Four elements that it doesn't take here converged in it to energies that seem too low by over 0.1 eV per atom, and a compound could do the same.", "caveats": ["In our tests this functional took one or more elements, which it isn't run on, to energies that seem too low by over 0.1 eV per atom. A compound could do the same."]}, "values": {"volume_Å3_per_atom": 18.01, "density_g_per_cm3": 10.51, "formation_energy_eV_per_atom": -0.481, "band_gap_eV": 0.76, "least_direct_gap_eV": 1.0, "magnetic_order": "none"}, "structure": {"cell": {"a": 6.131, "b": 6.14, "c": 6.231, "beta": 112.88}, "sites": [["Ir", "4e", 0.2279, 0.0003, 0.2094], ["As", "4e", 0.1619, 0.1292, 0.8171], ["As", "4e", 0.3456, 0.626, 0.1271]], "relaxed_in": "r²SCAN-L", "starting_structure": "a measured one from the Crystallography Open Database", "before_relaxation": {"space_group": "P2_1/c", "cell": {"a": 6.055, "b": 6.072, "c": 6.159, "beta": 113.2}, "sites": [["Ir", "4e", 0.218, 0, 0.207], ["As", "4e", 0.162, 0.134, 0.818], ["As", "4e", 0.349, 0.625, 0.13]]}}, "measured": ["Measured at an unlisted temperature: a = 6.055 Å, b = 6.072 Å, c = 6.159 Å and β = 113.20° (Acta Chemica Scandinavica, 1971; COD 9009907). The relaxed volume is 3.8% larger. In the measured cell, the relaxed fractional coordinates put every atom within 0.06 Å of its measured place. One Ir atom's nearest Ir in the measured crystal lies at 2.86 Å, and in the relaxed one those two lie 2.99 Å apart. Either the calculation or the measurement may be at fault, since published coordinates are often much less sure than the cell."], "notes_on_the_results": {"notes": ["Relaxed IrAs₂: space group P2_1/c, 12 atoms in the primitive cell, 18.01 Å³ per atom, 10.51 g/cm³", "Neighbours: Ir has 6 As at 2.45 to 2.54 Å and 1 Ir at 2.99 Å [IrAs₆ octahedron, angles 81 to 105°]. As1 has 3 Ir (2 at 2.45 and 1 at 2.46 Å) and 1 As at 2.48 Å. As2 has 1 As at 2.48 Å and 3 Ir (1 at 2.52, 1 at 2.53 and 1 at 2.54 Å).", "Formation energy: −0.481 eV per atom, from fcc Ir (space group Fm-3m) and grey As (space group R-3m).", "Magnetism: no moments survive from a start with parallel spins.", "Band gap (r²SCAN-L): 0.76 eV, indirect, from the zone-boundary point k = (0.5, 0, 0) to Γ. The least direct gap is 1.00 eV, at a point near k = (0.42, 0.49, −0.55). Here k is in the reciprocal axes of the conventional cell."]}, "run_times": {"this_calculation": ["VASP, r²SCAN-L single point (12 atoms, 3×3×3 k-mesh, spin-polarised, light settings): 4.1 min on 4 vCPUs (AMD EPYC).", "VASP, r²SCAN-L single point, 2 runs (12 atoms): 3.2 min (96 k-points) and 4.2 min (128 k-points) on 16 vCPUs (AMD EPYC).", "The learned potential PET-OMat, finite-difference Hessian to precondition DFT's relaxation (12 atoms): 13 s on 4 vCPUs (AMD EPYC).", "VASP, r²SCAN-L relaxation (12 atoms, 48 k-points, 4 steps): 4.6 min on 16 vCPUs (AMD EPYC).", "VASP, r²SCAN-L single point with band energies (12 atoms, 96 k-points, bands at 361 k-points): 14 min on 16 vCPUs (AMD EPYC).", "Together these used 7.3 vCPU-hours."]}}